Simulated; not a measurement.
{"material": "amorphous Sb₈As₆Te₈₆", "nominal_atomic_percent": {"As": 6.0, "Sb": 8.0, "Te": 86.0}, "how_its_cells_were_made": "A learned potential (a NEP) cooled 6 melts of about 100 atoms (starting temperature 1200 K) at 0.7 to 2.1 K/ps, under 0.3 GPa, and another, PET-MAD, annealed them. VASP, in r²SCAN+rVV10 without spin, then relaxed each glass's atoms and volume at 0 K. The melts were cooled under a load, which was chosen to bring six trial glasses near their measured densities. So fast a quench leaves more disorder than a real glass has, and the composition may really crystallise or unmix.", "cell": "Number 3 of 6. One cell's values scatter about the glass's.", "atoms_in_the_cell": {"As": 6, "Sb": 8, "Te": 86}, "structure": {"method": "A learned potential's quench, last relaxed in r²SCAN+rVV10 by our DFT code.", "cubic_cell_side_angstrom": 15.353, "positions_angstrom": {"As": [[0.48, 0.32, 10.64], [8.71, 2.3, 9.24], [13.32, 1.0, 14.1], [4.29, 8.93, 9.07], [8.68, 11.79, 11.94], [7.2, 13.94, 9.15]], "Sb": [[12.06, 12.38, 5.56], [9.65, 5.14, 12.75], [13.14, 10.78, 10.28], [12.16, 2.17, 5.6], [4.83, 2.32, 2.28], [12.21, 5.51, 3.23], [2.06, 9.27, 14.28], [10.33, 1.93, 1.16]], "Te": [[8.59, 4.15, 7.32], [0.36, 6.51, 1.08], [1.97, 1.59, 14.24], [1.58, 13.17, 2.9], [14.71, 14.35, 15.12], [5.88, 6.37, 14.67], [11.99, 5.37, 14.51], [6.59, 7.76, 5.58], [6.4, 1.06, 8.75], [14.21, 8.92, 0.01], [10.52, 13.32, 10.89], [10.88, 14.54, 1.89], [7.93, 4.4, 0.14], [12.47, 15.14, 8.82], [13.13, 2.4, 1.05], [8.89, 6.67, 1.46], [1.15, 2.07, 1.55], [4.58, 6.54, 7.44], [7.41, 7.85, 11.13], [10.14, 3.34, 3.61], [10.83, 13.77, 13.62], [2.16, 3.23, 8.18], [2.47, 8.92, 1.69], [1.61, 5.89, 13.35], [0.06, 9.44, 11.34], [10.98, 6.95, 5.39], [7.18, 1.03, 5.52], [4.45, 3.84, 6.18], [4.84, 12.94, 8.37], [13.98, 10.42, 6.32], [10.09, 0.5, 7.64], [14.16, 1.82, 7.89], [13.64, 15.05, 2.5], [6.46, 9.35, 1.44], [11.4, 9.74, 12.3], [11.32, 4.2, 7.44], [2.21, 12.39, 11.76], [6.29, 4.59, 4.02], [7.33, 0.98, 2.72], [12.57, 8.96, 8.18], [6.73, 13.72, 11.8], [2.28, 9.0, 5.5], [15.08, 2.66, 12.98], [3.1, 0.36, 11.19], [14.74, 13.83, 12.19], [2.29, 12.8, 5.52], [8.54, 7.92, 13.74], [4.32, 11.02, 2.14], [11.08, 11.18, 3.14], [2.11, 4.5, 2.42], [8.06, 11.02, 15.25], [6.83, 11.82, 4.57], [14.44, 7.75, 3.37], [3.4, 1.5, 4.68], [12.53, 11.52, 14.11], [6.31, 14.79, 14.98], [2.97, 11.98, 14.42], [7.8, 13.35, 1.49], [14.33, 12.15, 2.89], [10.74, 6.6, 10.44], [8.21, 10.21, 9.86], [8.88, 0.79, 12.23], [0.59, 6.75, 5.47], [11.59, 7.88, 0.26], [4.61, 8.69, 13.1], [1.77, 5.98, 8.48], [13.26, 5.45, 10.43], [4.66, 11.22, 10.64], [1.86, 9.46, 8.17], [5.81, 10.21, 6.67], [4.87, 6.87, 3.38], [3.28, 7.2, 11.09], [14.15, 3.96, 4.61], [0.47, 13.63, 8.89], [3.97, 4.4, 14.14], [3.93, 15.24, 0.94], [0.7, 15.1, 6.54], [6.7, 2.4, 12.98], [10.15, 11.29, 7.32], [8.61, 13.34, 6.11], [4.96, 14.54, 5.23], [7.12, 4.38, 11.14], [3.18, 3.11, 10.79], [9.67, 8.91, 3.9], [14.22, 7.17, 12.48], [11.06, 2.7, 12.25]]}}, "density": {"method": "The volume that VASP's r²SCAN+rVV10 gave after the learned potential's quench.", "known_error": "It was about 4% under the measured density in 32 chalcogenide glasses and films.", "g_per_cm3": 5.69}, "thermal_conductivity": {"method": "Calculated by the harmonic theory of Allen and Feldman, in r²SCAN+rVV10 without spin, by our plane-wave PAW DFT code. That relaxed the cell's atoms again at its volume, to 0.003 eV/Å, and found its force constants by perturbation theory, at 300 eV and Γ. They were interpolated to 4×4×4 wavevectors. The long-ranged forces of the Born charges are left out in this cell, where the filled and empty levels at that k-point, which may be a defect's, lie within 0.5 eV, and the levels there are smeared by 0.05 eV. A mode's diffusivity sums its couplings to the others by the heat flux, and we gave that sum's delta function a Gaussian's standard deviation of 0.25 meV, which is four spacings of the lower half of the modes. The modes have Bose–Einstein statistics, and the structure is frozen at every temperature. Anharmonicity, the long free paths of sound waves, any electrons' heat and a film's interfaces are left out.", "known_error": "It usually reads low, and it failed its check on changes. For about 35 chalcogenide glasses and films at room temperature, it gave a median of about 0.75 of the measured value, and 0.6 to 1.15 for eight in ten. Most bulk selenides read about 0.7, as did Ge₂Sb₂Te₅, the best-measured film, while one laboratory's films and two Te-rich glasses mostly read high. It followed the changes among bulk Ge–Ga–Se glasses, but among like tellurides it did worse than assuming none. Other temperatures are unchecked, and many such glasses soften or crystallise below 600 K.", "at_300_k_w_per_m_k": 0.138, "along_x_y_and_z_at_300_k_w_per_m_k": [0.138, 0.142, 0.134], "by_temperature_w_per_m_k": {"100 K": 0.13, "150 K": 0.135, "200 K": 0.137, "250 K": 0.138, "300 K": 0.138, "400 K": 0.139, "500 K": 0.139, "600 K": 0.139}}, "notes_on_the_results": {"remarks": ["1 of the 6 melts showed Bragg peaks at first, and ended amorphous only when cooled again, faster."]}, "run_times": ["r²SCAN+rVV10 relaxation, perturbation theory and Allen–Feldman sums in our DFT code (100 atoms): 3,590 s on 16 vCPUs (AMD EPYC)."]}